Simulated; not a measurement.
{"formula": "YInSeS", "space_group": "P-6m2", "property": "infrared spectrum", "method": {"name": "r²SCAN+rVV10, from the harmonic vibrations at Γ and the Born charges, with the response to a field in r²SCAN", "program": "dft", "known_error": "In our tests of r²SCAN on 200 measured infrared and Raman lines of 41 crystals, half of the frequencies were within 1.6% and nine in ten within 7%, soft ones worst, but no intensity was compared with a measurement."}, "notes": ["By symmetry, the optical modes are 3A1′ + 3E″, seen in Raman spectra alone; 4A2″, seen in infrared spectra alone; and 4E′, seen in both Raman and infrared spectra.", "Only a few kinds of bond are examined in naming a mode's motion, so it may also stretch others.", "The lines are at their harmonic, transverse frequencies. Stability away from Γ wasn't calculated. Intensities are areas, averaged over directions and for a mole of the formula as it's written. A relative one has the largest as 100, and is null where symmetry forbids the line. Brackets give the direction of the field that is absorbed. Only the main shares of the kinetic energy are given."], "caution": "The crystal's structure or ground state is in some doubt; see the notes after the results.", "values": {"infrared_active_lines": 8, "strongest_line_cm-1": 199, "its_intensity_km_per_mol": 864, "total_intensity_km_per_mol": 1917, "highest_polar_longitudinal_frequency_cm-1": 289, "lines": [{"frequency_cm-1": 36, "symmetry": "E′ (⊥ c)", "relative_intensity": 0, "raman_active": true, "kinetic_energy": "In 97%"}, {"frequency_cm-1": 39, "symmetry": "E″", "relative_intensity": null, "raman_active": true, "kinetic_energy": "Y 48%, Se 37%"}, {"frequency_cm-1": 48, "symmetry": "E′ (⊥ c)", "relative_intensity": 8, "raman_active": true, "kinetic_energy": "In 66%, Y 17%"}, {"frequency_cm-1": 66, "symmetry": "A2″ (∥ c)", "relative_intensity": 41, "raman_active": false, "kinetic_energy": "In 58%, Se 29%"}, {"frequency_cm-1": 79, "symmetry": "A1′", "relative_intensity": null, "raman_active": true, "kinetic_energy": "Y 45%, Se 43%"}, {"frequency_cm-1": 96, "symmetry": "A2″ (∥ c)", "relative_intensity": 0, "raman_active": false, "kinetic_energy": "In 95%"}, {"frequency_cm-1": 141, "symmetry": "E′ (⊥ c)", "relative_intensity": 30, "raman_active": true, "kinetic_energy": "Se 61%, Y 32%", "motion": "stretches Y–Se"}, {"frequency_cm-1": 142, "symmetry": "E″", "relative_intensity": null, "raman_active": true, "kinetic_energy": "Se 62%, Y 32%", "motion": "stretches Y–Se"}, {"frequency_cm-1": 199, "symmetry": "E′ (⊥ c)", "relative_intensity": 100, "raman_active": true, "kinetic_energy": "S 78%, Y 22%", "motion": "stretches Y–S"}, {"frequency_cm-1": 200, "symmetry": "A1′", "relative_intensity": null, "raman_active": true, "kinetic_energy": "Se 55%, Y 24%, S 21%", "motion": "stretches Y–Se"}, {"frequency_cm-1": 201, "symmetry": "A2″ (∥ c)", "relative_intensity": 4, "raman_active": false, "kinetic_energy": "Se 43%, Y 41%", "motion": "stretches Y–Se"}, {"frequency_cm-1": 203, "symmetry": "E″", "relative_intensity": null, "raman_active": true, "kinetic_energy": "S 80%, Y 19%", "motion": "stretches Y–S"}, {"frequency_cm-1": 242, "symmetry": "A2″ (∥ c)", "relative_intensity": 38, "raman_active": false, "kinetic_energy": "S 66%, Y 27%", "motion": "stretches Y–S"}, {"frequency_cm-1": 287, "symmetry": "A1′", "relative_intensity": null, "raman_active": true, "kinetic_energy": "S 67%, Y 32%", "motion": "stretches Y–S"}]}, "structure": {"cell": {"a": 4.017, "c": 15.207}, "sites": [["Y", "2g", 0, 0, 0.2426], ["In", "1c", "1/3", "2/3", 0], ["In", "1f", "2/3", "1/3", 0.5], ["Se", "2h", "1/3", "2/3", 0.3517], ["S", "2i", "2/3", "1/3", 0.1453]], "relaxed_in": "r²SCAN+rVV10", "starting_structure": "a calculated one from the Open Quantum Materials Database"}, "ground_state": {"method": "r²SCAN+rVV10", "program": "dft", "energy_above_hull_meV_per_atom": 73, "magnetic_order": "none"}, "notes_on_the_results": {"notes": ["The Born charges, as means over directions and each element's atoms, are 3.70 for Y, 2.48 for In, −2.94 for Se and −3.24 for S. A line's dipole needn't follow from the mean Born charges, since their principal values run from 1.90 to 3.86 for In.", "The remaining notes are on the crystal's structure and ground state.", "At its size, the gap in r²SCAN+rVV10 is typically 20 to 40% too narrow, by our tests, and can be under half the real one."]}, "run_times": {"this_property": ["r²SCAN+rVV10 finite-difference Γ-point phonons with their ground state (8 atoms, 98 k-points): 17 s on 16 vCPUs (AMD EPYC).", "r²SCAN DFPT permittivity and Born charges with their ground state (8 atoms, 98 k-points, further k-points of its own for the field's response): 17 s on 16 vCPUs (AMD EPYC).", "Together these used 9.1 vCPU-minutes."]}}